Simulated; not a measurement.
{"material": "amorphous Al₇₄B₂₆ oxide", "family": "silicate glasses and oxynitrides", "design": {"base": "Al", "second": "B", "second_percent": 26, "third": null, "third_percent": 0, "fourth": null, "fourth_percent": 0, "nitrogen": 0}, "nominal_atomic_percent": {"Al": 29.6, "B": 10.4, "O": 60.0}, "method": "One cell of this glass, which learned potentials quenched from the melt and DFT then relaxed. One cell's values scatter about the glass's. Springs kept the hot anions from pairing. So fast a quench leaves more disorder than a real glass has, and the composition may really crystallise or unmix. VASP then calculated the cells in r²SCAN+rVV10 at one k-point, without spin. A cell counts as relaxed if no force is over 0.15 eV/Å. A learned potential proposes how the ions follow a strain or a field, and directions in which it slides are pinned. That can leave one cell's modulus a fifth too high. The moduli are Voigt's averages, an upper bound. Neighbours are counted within 1.32 times the cation's usual distance to its three nearest anions, and their means are over the cations. The mean bond length averages each kind of bond's median. The formation energy is from the elements' crystals and molecules, whose runs had their own cutoff and k-meshes, with no correction. The electrons' responses are plain r²SCAN's. The spectrum is of independent electrons on a finer mesh, with the empty bands raised by HSE06's shift. Tauc's line is fitted where α is 30,000 to 200,000 per cm, and no gap is given where it ends well below the cells' lowest transitions. The index is at 633 nm, from ε∞ in a finite field, with that spectrum's dispersion.", "check_against_measurements": {"summary": "Against measurements on dense films and bulk glasses of oxides and oxynitrides, this method's mean error, and its root-mean-square error in a change, were: density 1% low and 5% (45 cases); Young's modulus 18% low and 21% (29 cases); index 1% high and 3% (34 cases); dielectric constant κ 3% low and 37% (76 cases); Tauc gap 13% low and 23% (31 cases, and 1 with no value). Over amorphous materials of all sorts, they were 1% high and 2% for 50 bond lengths, and 1% high and 13% for 53 coordination numbers. No formation energy or thermal conductivity was compared.", "properties": {"density": {"bar": "met", "least_change_taken_as_resolved": "12%"}, "Young's modulus": {"bar": "missed, with an error in a change of 21% (23% among films), against a bar of 11% and 64% for predicting no change", "least_change_taken_as_resolved": "26%"}, "refractive index": {"bar": "missed, with an error in a change of 4.1% among films, against a bar of 3.5% and 19% for predicting no change", "least_change_taken_as_resolved": "7%"}, "dielectric constant κ": {"bar": "missed, with an error in a change of 37% (45% among films), against a bar of 15% and 90% for predicting no change", "least_change_taken_as_resolved": "45%"}, "Tauc gap": {"bar": "missed, with an error in a change of 23%, against a bar of 9% and 39% for predicting no change", "least_change_taken_as_resolved": "26%"}, "mean bond length": {"bar": "missed, with an error in a change of 2.7% among films, against a bar of 2% and 22% for predicting no change", "least_change_taken_as_resolved": "4%"}, "mean coordination number": {"bar": "missed, with an error in a change of 13% (15% among films), against a bar of 10% and 69% for predicting no change", "least_change_taken_as_resolved": "17%"}}}, "atoms_in_the_cell": {"Al": 30, "B": 10, "O": 60}, "density_g_per_cm3": 2.721, "youngs_modulus_gpa": 109.222, "mean_coordination": 4.075, "mean_bond_length_angstrom": 1.724, "formation_energy_ev_per_atom": -3.011, "static_dielectric_constant": 6.033, "refractive_index": 1.604, "tauc_gap_ev": 5.85, "bulk_modulus_gpa": 74.115, "shear_modulus_gpa": 43.536, "electronic_dielectric_constant": 2.539, "hse06_gap_between_levels_at_gamma_ev": 5.677, "failures": [], "structure_from_the_learned_potential": {"cubic_cell_side_angstrom": 10.465, "positions_angstrom": {"Al": [[9.12, 9.619, 4.585], [6.219, 2.127, 0.25], [3.787, 0.245, 9.884], [4.126, 2.406, 5.644], [9.607, 6.883, 6.002], [8.875, 6.799, 2.823], [5.507, 1.238, 7.637], [3.515, 4.762, 4.02], [10.349, 9.368, 7.668], [4.019, 3.045, 8.877], [6.16, 9.614, 0.809], [3.558, 1.402, 3.192], [1.69, 8.333, 10.367], [10.338, 1.827, 7.235], [1.293, 3.233, 2.336], [1.599, 9.264, 2.953], [3.891, 5.503, 6.674], [1.563, 6.277, 2.156], [1.667, 7.304, 7.303], [5.695, 3.805, 2.842], [1.527, 2.932, 9.796], [7.149, 5.945, 5.334], [6.809, 0.878, 4.469], [9.551, 2.384, 4.334], [9.468, 9.144, 1.438], [9.722, 4.398, 1.416], [5.959, 8.597, 5.525], [1.402, 0.645, 5.402], [3.235, 5.841, 9.664], [5.917, 6.714, 2.775]], "B": [[8.217, 0.239, 8.07], [8.832, 6.518, 10.369], [7.935, 6.182, 8.186], [5.327, 7.633, 0.063], [5.871, 5.201, 7.83], [4.359, 9.826, 3.706], [7.349, 3.448, 4.518], [5.756, 9.325, 8.291], [8.538, 0.725, 0.888], [2.523, 7.424, 4.829]], "O": [[0.508, 6.209, 6.715], [2.178, 1.821, 2.3], [2.807, 4.17, 9.615], [3.925, 2.144, 7.361], [6.503, 4.508, 4.507], [3.002, 1.193, 4.939], [0.644, 10.079, 4.176], [7.762, 10.007, 1.235], [10.029, 3.26, 2.869], [9.828, 0.405, 1.06], [6.835, 0.034, 8.164], [2.022, 7.543, 3.474], [2.931, 1.765, 9.784], [9.657, 8.68, 6.118], [8.117, 6.357, 6.843], [5.577, 8.016, 1.453], [5.679, 2.341, 9.068], [9.051, 9.838, 8.7], [5.244, 0.415, 3.428], [6.961, 5.31, 8.6], [8.875, 5.199, 0.165], [5.23, 0.573, 0.529], [0.467, 2.747, 8.5], [3.02, 6.442, 7.963], [5.925, 8.653, 9.736], [10.33, 5.886, 2.285], [3.308, 6.331, 5.074], [8.98, 7.537, 0.812], [3.527, 4.087, 5.699], [0.83, 0.249, 7.048], [3.107, 9.245, 10.408], [5.709, 5.766, 6.578], [8.662, 1.277, 7.323], [4.614, 10.23, 8.346], [8.674, 6.902, 9.041], [7.241, 9.671, 5.024], [2.103, 8.215, 5.833], [2.081, 6.623, 0.418], [0.83, 8.753, 1.424], [5.836, 8.445, 7.249], [7.932, 1.834, 0.473], [4.466, 8.951, 4.674], [0.71, 3.645, 0.722], [5.799, 1.556, 5.854], [5.613, 3.373, 1.208], [4.702, 4.613, 8.186], [0.377, 2.132, 5.496], [4.293, 2.992, 3.699], [4.741, 5.419, 2.89], [9.173, 8.563, 3.13], [7.403, 5.992, 2.341], [6.26, 7.208, 4.471], [6.934, 2.523, 3.562], [8.802, 6.329, 4.561], [3.232, 9.974, 2.905], [8.452, 3.404, 5.246], [2.128, 4.731, 2.905], [8.698, 0.854, 4.182], [1.011, 8.332, 8.641], [4.744, 6.527, 10.19]]}}, "structure_relaxed_by_dft": {"cubic_cell_side_angstrom": 10.463, "positions_angstrom": {"Al": [[9.115, 9.618, 4.588], [6.207, 2.134, 0.249], [3.78, 0.247, 9.886], [4.121, 2.402, 5.639], [9.61, 6.879, 5.994], [8.873, 6.805, 2.81], [5.502, 1.238, 7.63], [3.51, 4.76, 4.022], [10.344, 9.365, 7.672], [4.017, 3.044, 8.872], [6.147, 9.617, 0.84], [3.564, 1.393, 3.184], [1.68, 8.336, 10.362], [10.341, 1.838, 7.235], [1.296, 3.228, 2.341], [1.594, 9.27, 2.944], [3.893, 5.5, 6.669], [1.564, 6.276, 2.161], [1.677, 7.303, 7.3], [5.686, 3.804, 2.838], [1.532, 2.941, 9.797], [7.154, 5.944, 5.325], [6.812, 0.873, 4.463], [9.559, 2.387, 4.336], [9.457, 9.153, 1.437], [9.723, 4.398, 1.418], [5.959, 8.587, 5.532], [1.407, 0.635, 5.406], [3.229, 5.85, 9.668], [5.917, 6.708, 2.773]], "B": [[8.217, 0.241, 8.078], [8.831, 6.522, 10.369], [7.945, 6.167, 8.181], [5.329, 7.629, 0.065], [5.877, 5.185, 7.821], [4.363, 9.812, 3.709], [7.347, 3.441, 4.513], [5.766, 9.329, 8.298], [8.534, 0.744, 0.898], [2.523, 7.429, 4.827]], "O": [[0.517, 6.211, 6.705], [2.181, 1.814, 2.297], [2.81, 4.176, 9.613], [3.919, 2.138, 7.356], [6.506, 4.509, 4.492], [3.004, 1.183, 4.934], [0.642, 10.075, 4.179], [7.754, 10.016, 1.259], [10.025, 3.258, 2.869], [9.827, 0.417, 1.056], [6.833, 0.035, 8.161], [2.021, 7.548, 3.467], [2.928, 1.767, 9.78], [9.647, 8.679, 6.121], [8.13, 6.332, 6.834], [5.573, 8.008, 1.467], [5.677, 2.336, 9.063], [9.051, 9.835, 8.712], [5.253, 0.404, 3.422], [6.967, 5.297, 8.598], [8.879, 5.2, 0.165], [5.222, 0.579, 0.53], [0.482, 2.762, 8.493], [3.025, 6.435, 7.96], [5.929, 8.663, 9.752], [10.329, 5.888, 2.281], [3.305, 6.329, 5.073], [8.966, 7.545, 0.815], [3.528, 4.084, 5.694], [0.822, 0.253, 7.05], [3.1, 9.246, 10.409], [5.714, 5.765, 6.568], [8.668, 1.282, 7.332], [4.613, 10.234, 8.351], [8.679, 6.9, 9.033], [7.237, 9.663, 5.019], [2.108, 8.223, 5.834], [2.077, 6.627, 0.426], [0.82, 8.763, 1.418], [5.84, 8.438, 7.257], [7.916, 1.848, 0.478], [4.461, 8.951, 4.693], [0.717, 3.648, 0.728], [5.801, 1.559, 5.849], [5.593, 3.38, 1.201], [4.705, 4.596, 8.169], [0.388, 2.132, 5.496], [4.291, 2.985, 3.699], [4.738, 5.418, 2.895], [9.169, 8.569, 3.13], [7.404, 5.988, 2.334], [6.265, 7.21, 4.462], [6.928, 2.515, 3.552], [8.803, 6.339, 4.55], [3.233, 9.965, 2.902], [8.452, 3.401, 5.245], [2.124, 4.728, 2.91], [8.699, 0.86, 4.201], [1.01, 8.326, 8.638], [4.742, 6.527, 10.178]]}}, "run_times": ["melt and quench on the learned potential PET-MAD-S 1.6 (with VASP's single points, to correct its pressure), 6 runs (100 atoms): 2,738 to 7,703 s each on 4 vCPUs (AMD EPYC, Intel Xeon).", "r²SCAN+rVV10 relaxation in VASP, 6 runs (100 atoms): 159 to 470 s each on 16 vCPUs (AMD EPYC, Intel Xeon).", "r²SCAN response to a field in VASP, 4 runs (100 atoms): 273 to 833 s each on 16 vCPUs (AMD EPYC, Intel Xeon).", "r²SCAN+rVV10 force constants in VASP, 4 runs (100 atoms): 369 to 530 s each on 16 vCPUs (AMD EPYC, Intel Xeon).", "r²SCAN+rVV10 elastic constants in VASP, 6 runs (100 atoms): 475 to 776 s each on 16 vCPUs (AMD EPYC, Intel Xeon).", "HSE06 levels in VASP, 4 runs (100 atoms): 90 to 142 s each on 16 vCPUs (AMD EPYC, Intel Xeon).", "r²SCAN optical spectrum in VASP, 4 runs (100 atoms): 263 to 770 s each on 16 vCPUs (AMD EPYC, Intel Xeon)."]}